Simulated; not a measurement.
{"formula": "Ag2SbBS4", "space_group": "Pmn2_1", "property": "dielectric response", "method": {"name": "r²SCAN perturbation theory, at 0 K", "program": "dft"}, "notes": ["In our tests on crystals that have gaps under 1.5 eV and no Pb or Bi, the electronic permittivity was up to 40% off.", "The indices and the reflectance, at normal incidence, hold well below the gap and above the vibrations, and the polarisability is by Clausius and Mossotti's relation. A single permittivity is a mean over directions, and the single index and the reflectance follow from the mean electronic permittivity. The principal indices are listed lowest first, and the birefringence is their spread.", "Tensors have x along a and y in the plane of a and b, and a Born tensor is that of the atom at its site's listed position, with a row for each direction of the field. An element's sites are numbered in the structure's order.", "The listed frequencies are harmonic, at Γ and transverse, with each degenerate set given once. Stability away from Γ wasn't calculated.", "The static permittivity is for a cell that keeps its shape, so it leaves out any part from a piezoelectric strain.", "The values leave out spin–orbit coupling.", "The remaining notes are on the crystal's structure and ground state.", "r²SCAN puts Cu's and Ag's filled d levels too high, so such a compound's gap is typically 0.6 to 1.1 eV too narrow, and can close."], "caution": "Some of these results are doubtful; see the notes after them.", "structure": {"cell": {"a": 8.461, "b": 6.434, "c": 6.02}, "sites": [["Ag", "4b", 0.2524, 0.1869, 0], ["Sb", "2a", 0, 0.2893, 0.4675], ["B", "2a", 0, 0.6552, 0.9903], ["S", "2a", 0, 0.371, 0.8803], ["S", "2a", 0, 0.6499, 0.3214], ["S", "4b", 0.1871, 0.8003, 0.9076]], "relaxed_in": "r²SCAN", "starting_structure": "a calculated one from the Alexandria database"}, "values": {"static_permittivity": 24.1, "electronic_permittivity": 8.96, "ionic_permittivity": 15.2, "refractive_index": 2.99, "principal_refractive_indices": [2.62, 2.936, 3.375], "birefringence": 0.755, "reflectance_below_the_gap": 0.249, "electronic_polarisability_Å3_per_formula_unit": 28.4, "static_permittivity_tensor": [[51.0, 0, 0], [0, 9.31, 0], [0, 0, 12.0]], "electronic_permittivity_tensor": [[11.4, 0, 0], [0, 6.86, 0], [0, 0, 8.62]], "born_charges_e": [{"site": "Ag", "mean": 0.91, "tensor": [[0.76, 0.13, 0.16], [0.2, 1.06, -0.08], [0.22, -0.01, 0.91]]}, {"site": "Sb", "mean": 4.18, "tensor": [[7.08, 0, 0], [0, 2.22, -0.03], [0, -0.21, 3.23]]}, {"site": "B", "mean": 2.01, "tensor": [[2.62, 0, 0], [0, 1.46, -0.41], [0, 0.44, 1.95]]}, {"site": "S1", "mean": -1.6, "tensor": [[-0.97, 0, 0], [0, -1.61, -0.44], [0, -0.95, -2.21]]}, {"site": "S2", "mean": -1.55, "tensor": [[-0.74, 0, 0], [0, -1.72, 0.47], [0, 0.33, -2.18]]}, {"site": "S3", "mean": -2.43, "tensor": [[-4.76, -0.58, 0.33], [-0.51, -1.24, 0.24], [0.23, -0.05, -1.3]]}], "infrared_active_frequencies_cm-1": [45, 49, 57, 58, 59, 67, 71, 85, 87, 95, 95, 111, 155, 164, 183, 204, 207, 221, 250, 257, 277, 280, 280, 292, 312, 314, 330, 338, 401, 402, 521, 534, 627, 627, 648], "permittivity_that_each_adds": [0.03, 2.18, 0.06, 1.05, 0.07, 0.05, 0.09, 0.0, 0.03, 0.01, 0.13, 9.47, 0.38, 0.01, 0.66, 0.01, 0.02, 0.01, 0.02, 0.03, 0.02, 0.0, 0.03, 0.09, 0.05, 0.0, 0.03, 0.03, 0.01, 0.0, 0.21, 0.0, 0.0, 0.3, 0.09], "other_optical_frequencies_cm-1": [42, 52, 63, 77, 110, 194, 219, 256, 309, 641], "highest_polar_longitudinal_frequency_cm-1": 660}, "ground_state": {"method": "r²SCAN", "program": "dft", "energy_above_hull_meV_per_atom": 58, "magnetic_order": "none"}, "notes_on_the_results": {"notes": ["The k-mesh may be coarse for the vibrations. It wasn't refined further, since a small error in their forces would change the static permittivity by under 4%.", "The least direct gap is only 1.49 eV in r²SCAN, whose gaps are usually too narrow, so the electronic permittivity and the figures that grow with it may be too large. In our tests r²SCAN's ε∞ was 7% above measurement in GaAs, but 29% in Cu₂O, whose band edge has d states.", "Of the 15.2 that the ions add to the mean permittivity, 9.47 comes from the vibration at 111 cm⁻¹ (kinetic energy 74% S and 18% Sb) and 2.18 from that at 49 cm⁻¹ (66% Ag and 29% Sb). The polar vibrations' mean frequency, weighted by what each adds and taken over inverse squares, is 85 cm⁻¹.", "The lowest optical vibration's kinetic energy is 88% Ag and 11% S, and the highest one's 85% B and 15% S."], "on_the_method": {"known_error": "In our tests against measurements, in r²SCAN, electronic permittivities over 5, in transition metals' compounds, were typically 16% too high (12 crystals), and static ones from 20 to 40 were 16% off (20, mostly measured at room temperature)."}}, "run_times": {"this_property": ["r²SCAN DFPT Γ-point phonons, permittivity and Born charges with their ground state (16 atoms, 72 k-points, 630-point k-mesh for the density and further k-points of its own for the field's response): 5.8 min on 16 vCPUs (Intel Xeon)."]}}